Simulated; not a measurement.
{"formula": "Ca3Ga2O6", "space_group": "I4/mmm", "property": "electronic permittivity and Born charges", "method": {"name": "HSE06 perturbation theory, with the ions held, on the structure from r²SCAN", "program": "dft", "known_error": "In our tests of HSE06 on 19 crystals without moments, the electronic permittivity was typically 2% from the measured one, and at worst 35% too low."}, "notes": ["The indices and the reflectance, at normal incidence, hold well below the gap and above the vibrations, and the polarisability is by Clausius and Mossotti's relation. A single permittivity is a mean over directions, and the single index and the reflectance follow from the mean electronic permittivity. The principal indices are listed lowest first, and the birefringence is their spread.", "Tensors have x along a and y in the plane of a and b, and a Born tensor is that of the atom at its site's listed position, with a row for each direction of the field. An element's sites are numbered in the structure's order.", "The structure's stability wasn't tested in HSE06.", "The remaining notes are on the crystal's structure and ground state.", "The gap in r²SCAN is typically 20 to 30% too narrow, by our tests."], "structure": {"cell": {"a": 3.766, "c": 18.958}, "sites": [["Ca", "2a", 0, 0, 0], ["Ca", "4e", 0, 0, 0.1821], ["Ga", "4e", 0, 0, 0.3977], ["O", "4e", 0, 0, 0.2999], ["O", "8g", 0, 0.5, 0.0818]], "relaxed_in": "r²SCAN", "starting_structure": "a calculated one from the Open Quantum Materials Database"}, "values": {"electronic_permittivity": 3.51, "refractive_index": 1.87, "principal_refractive_indices": [1.844, 1.886, 1.886], "birefringence": 0.042, "reflectance_below_the_gap": 0.092, "electronic_polarisability_Å3_per_formula_unit": 14.6, "electronic_permittivity_tensor": [[3.56, 0, 0], [0, 3.56, 0], [0, 0, 3.4]], "born_charges_e": [{"site": "Ca1", "mean": 2.41, "tensor": [[2.16, 0, 0], [0, 2.16, 0], [0, 0, 2.91]]}, {"site": "Ca2", "mean": 2.4, "tensor": [[2.31, 0, 0], [0, 2.31, 0], [0, 0, 2.58]]}, {"site": "Ga", "mean": 2.97, "tensor": [[3.39, 0, 0], [0, 3.39, 0], [0, 0, 2.15]]}, {"site": "O1", "mean": -2.15, "tensor": [[-1.92, 0, 0], [0, -1.92, 0], [0, 0, -2.61]]}, {"site": "O2", "mean": -2.21, "tensor": [[-2.91, 0, 0], [0, -1.95, 0], [0, 0, -1.79]]}]}, "ground_state": {"method": "r²SCAN", "program": "dft", "energy_above_hull_meV_per_atom": 68, "magnetic_order": "none"}, "notes_on_the_results": {"notes": ["The field's first k-mesh was too coarse, so HSE06's response is from a finer one."]}, "run_times": {"this_property": ["HSE06 single point (11 atoms, 25 k-points): 8 s on 16 vCPUs (AMD EPYC).", "HSE06 DFPT permittivity and Born charges with their ground state, 2 runs (11 atoms): 2.4 min (25 k-points) and 4.0 min (72 k-points) on 16 vCPUs (AMD EPYC).", "Together these used 1.7 vCPU-hours."]}}